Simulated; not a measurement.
{"formula": "Cu2HfIn", "space_group": "Fm-3m", "property": "surface energy and work function", "of": {"face": "(1 1 1)", "termination": "half a plane of In, with Cu at 0.92 Å beneath it as cut"}, "method": {"name": "r²SCAN on a slab", "program": "dft", "known_error": "In our r²SCAN tests, work functions were 0.2 eV too low on average and up to 0.7 (37 faces of 16 crystals), and five elements' mean surface energies within 21% of measurement; compounds' are untested."}, "notes": ["The surface stress is rough: in our test on one face of a metal, it went from 0.8 to 1.9 N/m with the mesh and the thickness.", "The cut leaves half of one plane on each side, and a face that ends in a whole plane can have very different values.", "The cut breaks 22.9 Cu–In (2.75 Å), 17.2 Cu–Cu (3.17 Å), 17.2 Hf–In (3.17 Å) and 11.5 Cu–Hf (2.75 Å) bonds per nm², for the two new faces together.", "The slab is bare and stoichiometric. A learned potential (PET-OMat) chose its cut and starting positions, from which r²SCAN relaxed it. A reconstruction may have been missed, and no other thickness was tried.", "The values leave out spin–orbit coupling."], "caution": "Some of these results are doubtful; see the notes after them.", "structure": {"cell": {"a": 6.349}, "sites": [["Cu", "8c", 0.25, 0.25, 0.25], ["Hf", "4a", 0, 0, 0], ["In", "4b", 0.5, 0.5, 0.5]], "relaxed_in": "r²SCAN", "starting_structure": "a calculated one from the Materials Project", "slab": {"atoms": 32, "thickness_A": 14.7, "surface_cell": {"a": 4.49, "b": 7.78, "gamma": 90.0}}}, "values": {"surface_energy_J_per_m2": 1.66, "work_function_eV": 4.67, "tensile_surface_stress_averaged_over_directions_N_per_m": 2.5, "outer_atoms_move_out_from_slab_middle_A": {"In": -0.21}}, "ground_state": {"method": "r²SCAN", "program": "dft", "energy_above_hull_meV_per_atom": 0, "magnetic_order": "none"}, "notes_on_the_results": {"notes": ["Relaxing moves Cu atoms by up to 1.7 Å, so the values are of a face that has rearranged, and may no longer end as it was cut.", "Another cut of this face gives 1.69 J/m², as the mean of its two sides."]}, "run_times": {"this_property": ["The learned potential PET-OMat, first guess at the structure, which DFT may not use (4 atoms): 7 s on 4 vCPUs (Intel Xeon).", "The learned potential PET-OMat, screening and relaxations of candidate slabs, 3 runs (at most 112 atoms): from 34 s (1 face) to 90 s (8 faces) on 16 vCPUs (AMD EPYC), summing to 2.9 min.", "r²SCAN relaxation in a fixed cell (28 atoms, 54 k-points, cell with vacuum, 4 steps): 2.2 min on 4 vCPUs (Intel Xeon Platinum 8488C).", "r²SCAN relaxation in a fixed cell, 4 runs (cell with vacuum): from 26 s (16 atoms, 81 k-points, 4 steps) to 80 s (40 atoms, 45 k-points, 5 steps) on 16 vCPUs (AMD EPYC), summing to 3.0 min.", "r²SCAN single point, 4 runs: from 33 s (4 atoms, 3,042 k-points) to 1.9 min (4 atoms, 3,549 k-points) on 4 vCPUs, summing to 5.4 min.", "r²SCAN single point, 6 runs: from 21 s (16 atoms, 169 k-points, cell with vacuum) to 70 s (40 atoms, 91 k-points, cell with vacuum) on 16 vCPUs (AMD EPYC), summing to 4.0 min.", "Together these used 3.2 vCPU-hours.", "These runs were for 5 cuts of its faces together."]}}